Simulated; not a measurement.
{"formula": "Y2Ir2Zn3", "space_group": "C2/m", "property": "Bader charges", "method": {"name": "r²SCAN, with Bader's analysis of the density", "program": "our DFT code", "known_error": "In our tests on over 100 crystals, our DFT code's and VASP's mean charges of an element differed by 0.01 e in the median, and by about 0.3 e at most, in perchlorates, where our DFT code's match a calculation with all the electrons."}, "notes": ["Sites are numbered by element in the order of the structure's list, and are given only where an element's atoms differ by 0.05 e or more.", "A Bader charge is not an oxidation state: in a salt it's usually smaller, and in an alloy it also counts how the atoms share the space.", "Our own script averages the atoms' charges, and gives any maximum of the density on a bond between two like atoms of a non-metal or metalloid to those atoms.", "Electrons between the atoms, as in an electride, count as an atom's unless the density has a maximum there.", "The values leave out spin–orbit coupling."], "structure": {"cell": {"a": 9.741, "b": 4.124, "c": 6.969, "beta": 112.33}, "sites": [["Y", "4i", 0.352, 0, 0.2269], ["Ir", "4i", 0.3632, 0, 0.8035], ["Zn", "2a", 0, 0, 0], ["Zn", "4i", 0.1387, 0, 0.4429]], "relaxed_in": "r²SCAN", "starting_structure": "a calculated one from the Alexandria database"}, "values": {"mean_charges_e": {"Y": 1.68, "Ir": -1.65, "Zn": -0.01}, "charges_of_unlike_sites_e": {"Zn1": 0.16, "Zn2": -0.1}, "mean_basin_volumes_Å3": {"Y": 15.4, "Ir": 25.2, "Zn": 16.1}}, "ground_state": {"method": "r²SCAN", "program": "our DFT code", "energy_above_hull_meV_per_atom": 25, "magnetic_order": "none"}, "run_times": {"this_property": ["Our DFT code, r²SCAN single point with Bader charges (7 atoms, 720 k-points): 14 s on 16 vCPUs (AMD EPYC)."]}}